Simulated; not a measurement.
{"what": "Decomposition of AlH2(N(CH3)2) in the gas", "formula": "AlC2H8N", "about": "The first step by which one uncharged molecule falls into two, in the gas, which competes with atomic layer deposition. Routes of several steps, chains of radicals, reactions between molecules and those on surfaces weren't searched, and any of them can be far faster. The molecule is a precursor, a co-reactant or a possible by-product of a cycle that deposits a conductor, and may never have been made. Formulas show which atoms are joined, and no multiple bonds.", "method": {"program": "The DFT code, in Gaussian basis sets, with all electrons and scalar relativity (X2C), but for the values that are marked as in plane waves.", "search": "The learned potential OrbMol-v2 searched each species' shapes, conformers and spins. It also ranked the breaking of every bond outside a ring, and the usual eliminations, in which an atom or group moves through a ring of up to six to another that then leaves. It sought the saddles of up to six with low products. DFT followed the loss of each ligand from a metal, and what the potential found likeliest of the rest. Retro-ene steps, those that break two bonds of a ring, and most within one alkyl group weren't searched.", "structures": "The lowest few forms of each low spin, and the saddles, were relaxed in PBE0-D3(BJ), which also gave the harmonic vibrations. That used x2c-TZVPPall on C and H, and the energies' basis on other atoms.", "energies": "Single points on those structures, each with a search for lower electronic states, in x2c-TZVPPall (quadruple zeta from K on) with added diffuse functions, and with no counterpoise correction. Open shells are unrestricted, and so is a singlet where that lowers it. Each species has the spin that is lowest in ωB97M-V, which is the main method, and a saddle has the molecule's. ωB97M(2) is a double hybrid, which can fail badly for a partly filled d shell.", "CCSD(T)": "On restricted Hartree–Fock orbitals, in x2c-TZVPPall, plus MP2's change on going to x2c-QZVPPall with added diffuse functions. Hf to Hg instead have cc-pwCVTZ-PP and cc-pwCVQZ-PP, with core potentials. The valence is correlated, with any shells just under it. It isn't extrapolated to a complete basis.", "plane_waves": "Four functionals that are used on metals' surfaces are shown for comparison, and enter no rate. They are PAW single points on the same structures and spins, with 10 Å or more between periodic images, and cutoffs centred on 510 or 570 eV. RPBE has no dispersion, and optB88-vdW is close kin to rev-vdW-DF2, so their agreement shows little.", "thermal_terms": "An ideal gas of rigid rotors with unscaled harmonic vibrations, in one conformer. The entropy of modes under about 100 cm⁻¹ is damped by Grimme's formula. All the methods share these terms, and the spin–orbit shift.", "charges_and_bond_orders": "Intrinsic charges come from the DFT code's own form of intrinsic atomic orbitals, and bond orders are Wiberg–Mayer indices in similar orbitals.", "rates": "A channel with a saddle has transition-state theory's rate, with no tunnelling. One without is a rough ceiling, as no path was calculated: the equilibrium constant, times the rate at which its products would rejoin at every collision of hard spheres 5 Å across. That ceiling and kT/h cap every channel. A barrier to rejoining, a change of spin or the need to line up can make the real rate lower by powers of ten. Each is then slowed to 100 Pa of N2 by Lindemann and Hinshelwood's formula, with strong collisions and harmonic states. They're forward rates alone, and an error of 10 kJ/mol changes one 8-fold at 300 °C. The shared entropies' error can be tenfold too, and isn't in the spread."}, "check_against_measurements": "A check on 9 measured activation energies (of β-hydride elimination from alkyls of B, Al and Ga, and of the decay of SiH4, Si2H6 and GeH4) missed its marks, as only 5 gave a saddle in PBE0. With ωB97M-V added for such saddles, 9 of the same cases give one, and ωB97M-V is off by a mean of 10 kJ/mol (6.3%), and most on Si2H6, whose saddle lies under its products. Its changes between like molecules are 83% off, and too few are clear for a verdict. On 36 measured main-group bond enthalpies (nearly all to H, halogens or alkyls, and none of them to Ga or In), ωB97M-V is off by a mean of 10 kJ/mol (3.1%), and passes the marks that were set beforehand. Against 5 measured rates of silanes' and aluminium alkyls' eliminations at high pressure, the rates were off by a mean factor of 18.1 in ωB97M-V, 19.8 in PBE0-D3(BJ) and 86.0 in r²SCAN-D4. As free-energy barriers, in ωB97M-V, 8 differences between them of over 0.2 eV (0.68 on average) were 29% off, and 100% had the right sign. So ωB97M-V missed our pass mark (tenfold, with differences under 50% off and 85% right in sign). No transition metal's rate was checked, nor the slowing at low pressure.", "searched": {"starts_of_the_molecule": 28, "channels_ranked_by_the_learned_potential": 8, "saddles_sought": 4, "saddles_that_it_found": 4}, "channels": [{"reaction": "AlH2(N(CH3)2) → AlH3 + CH3NCH2", "how": "H moves from C to Al through a ring of 4 atoms, and the bond between that Al and N breaks", "products_less_the_molecule": {"enthalpy_at_298_K_kJ_per_mol": {"ωB97M-V": 191.4, "PBE0-D3(BJ)": 200.8, "r²SCAN-D4": 198.3, "ωB97M(2)": 191.6, "CCSD(T)": 188.9}, "agreement": "They agree on its sign, and span 12 kJ/mol, or 6% of ωB97M-V's.", "the_same_in_plane_waves": {"rev-vdW-DF2": 184.1, "r²SCAN+rVV10": 201.0, "optB88-vdW": 182.7, "RPBE": 158.1}, "PBE0-D3(BJ)_entropy_at_298_K_and_1_bar_J_per_mol_K": 155}, "saddle": {"notes": "It's the lowest of 16 tries with the learned potential, refined in PBE0-D3(BJ). It was followed downhill to both sides in PBE0-D3(BJ). In ωB97M-V's enthalpy it lies below the separate products.", "over_the_molecule": {"enthalpy_at_298_K_kJ_per_mol": {"ωB97M-V": 160.7, "PBE0-D3(BJ)": 154.6, "r²SCAN-D4": 143.7, "ωB97M(2)": 165.0, "CCSD(T)": 163.3}, "agreement": "They agree on its sign, and span 21 kJ/mol, or 13% of ωB97M-V's.", "the_same_in_plane_waves": {"rev-vdW-DF2": 140.2, "r²SCAN+rVV10": 142.9, "optB88-vdW": 140.3, "RPBE": 138.9}, "PBE0-D3(BJ)_entropy_at_298_K_and_1_bar_J_per_mol_K": 7}, "in_PBE0-D3(BJ)": {"imaginary_wavenumber_cm⁻¹": 490, "breaking": [{"bond": "C–H", "length_Å": 1.873, "PBE0_order": 0.21}, {"bond": "Al–N", "length_Å": 2.001, "PBE0_order": 0.45}], "forming": [{"bond": "Al–H", "length_Å": 1.692, "PBE0_order": 0.58}], "atoms_Å": "Al 0.000 0.000 0.000; C -2.387 -1.189 -1.248; H -3.191 -1.922 -1.139; H -2.812 -0.186 -1.127; H -1.984 -1.266 -2.255; N -1.332 -1.466 -0.282; C -1.632 -1.239 0.972; H -0.952 -1.598 1.741; H -2.637 -0.970 1.302; H -0.952 0.472 1.316; H -0.299 0.978 -1.208; H 1.404 -0.558 0.470"}}, "forward_rate_at_300_°C": {"log10_per_s_in_100_Pa_of_N2": {"ωB97M-V": -1.3, "PBE0-D3(BJ)": -1.0, "r²SCAN-D4": -0.7, "ωB97M(2)": -1.7, "CCSD(T)": -1.6}, "in_ωB97M-V": {"at_high_pressure": {"log10_per_s": -1.3, "Arrhenius_energy_kJ_per_mol": 164, "log10_of_the_prefactor_per_s": 13.6}, "log10_of_the_share_of_10_Pa_of_this_reactant_that_this_step_alone_would_split_at_equilibrium": -2.7}}}, {"reaction": "AlH2(N(CH3)2) → AlH(N(CH3)2) + H", "how": "a ligand leaves the metal", "products_less_the_molecule": {"enthalpy_at_298_K_kJ_per_mol": {"ωB97M-V": 368.0, "PBE0-D3(BJ)": 338.3, "r²SCAN-D4": 341.4, "ωB97M(2)": 361.2, "CCSD(T)": 360.1}, "agreement": "They agree on its sign, and span 30 kJ/mol, or 8% of ωB97M-V's.", "the_same_in_plane_waves": {"rev-vdW-DF2": 349.6, "r²SCAN+rVV10": 341.2, "optB88-vdW": 350.4, "RPBE": 328.5}, "PBE0-D3(BJ)_entropy_at_298_K_and_1_bar_J_per_mol_K": 122}, "ceiling_on_the_forward_rate_at_300_°C": {"log10_per_s_in_100_Pa_of_N2": {"ωB97M-V": -16.5, "PBE0-D3(BJ)": -13.8, "r²SCAN-D4": -14.1, "ωB97M(2)": -15.9, "CCSD(T)": -15.8}, "in_ωB97M-V": {"at_high_pressure": {"log10_per_s": -16.5, "Arrhenius_energy_kJ_per_mol": 368, "log10_of_the_prefactor_per_s": 17.0}, "log10_of_the_share_of_10_Pa_of_this_reactant_that_this_step_alone_would_split_at_equilibrium": -11.5}}}, {"reaction": "AlH2(N(CH3)2) → AlH2(CH3NCH2) + H", "how": "a covalent bond breaks", "products_less_the_molecule": {"enthalpy_at_298_K_kJ_per_mol": {"ωB97M-V": 378.3, "PBE0-D3(BJ)": 363.1, "r²SCAN-D4": 356.9, "ωB97M(2)": 382.4, "CCSD(T)": 381.8}, "agreement": "They agree on its sign, and span 25 kJ/mol, or 7% of ωB97M-V's.", "the_same_in_plane_waves": {"rev-vdW-DF2": 366.1, "r²SCAN+rVV10": 357.0, "optB88-vdW": 363.7, "RPBE": 345.5}, "PBE0-D3(BJ)_entropy_at_298_K_and_1_bar_J_per_mol_K": 130}, "ceiling_on_the_forward_rate_at_300_°C": {"log10_per_s_in_100_Pa_of_N2": {"ωB97M-V": -16.9, "PBE0-D3(BJ)": -15.6, "r²SCAN-D4": -15.0, "ωB97M(2)": -17.3, "CCSD(T)": -17.3}, "in_ωB97M-V": {"at_high_pressure": {"log10_per_s": -16.9, "Arrhenius_energy_kJ_per_mol": 382, "log10_of_the_prefactor_per_s": 17.9}, "log10_of_the_share_of_10_Pa_of_this_reactant_that_this_step_alone_would_split_at_equilibrium": -11.7}}}, {"reaction": "AlH2(N(CH3)2) → AlH2 + N(CH3)2", "how": "a ligand leaves the metal", "products_less_the_molecule": {"enthalpy_at_298_K_kJ_per_mol": {"ωB97M-V": 405.1, "PBE0-D3(BJ)": 378.1, "r²SCAN-D4": 371.0, "ωB97M(2)": 406.6, "CCSD(T)": 403.7}, "agreement": "They agree on its sign, and span 36 kJ/mol, or 9% of ωB97M-V's.", "the_same_in_plane_waves": {"rev-vdW-DF2": 379.2, "r²SCAN+rVV10": 372.5, "optB88-vdW": 378.9, "RPBE": 343.3}, "PBE0-D3(BJ)_entropy_at_298_K_and_1_bar_J_per_mol_K": 180}, "ceiling_on_the_forward_rate_at_300_°C": {"log10_per_s_in_100_Pa_of_N2": {"ωB97M-V": -17.7, "PBE0-D3(BJ)": -15.3, "r²SCAN-D4": -14.6, "ωB97M(2)": -17.8, "CCSD(T)": -17.6}, "in_ωB97M-V": {"at_high_pressure": {"log10_per_s": -17.7, "Arrhenius_energy_kJ_per_mol": 400, "log10_of_the_prefactor_per_s": 18.7}, "log10_of_the_share_of_10_Pa_of_this_reactant_that_this_step_alone_would_split_at_equilibrium": -11.8}}}], "these_channels_together": {"conditions": "10 Pa of the vapour in 100 Pa of N2. In ωB97M-V at 300 °C the fastest is AlH2(N(CH3)2) → AlH3 + CH3NCH2, which has the rate of its saddle. It's for single molecules, with no oligomer counted.", "fastest_of_them_at_300_°C": "the same in every method", "log10_of_the_forward_rate_per_s": {"100 °C": {"ωB97M-V": -9.3, "PBE0-D3(BJ)": -10.1, "r²SCAN-D4": -9.8, "ωB97M(2)": -9.9, "CCSD(T)": -9.7}, "200 °C": {"ωB97M-V": -4.5, "PBE0-D3(BJ)": -4.4, "r²SCAN-D4": -4.1, "ωB97M(2)": -4.9, "CCSD(T)": -4.7}, "300 °C": {"ωB97M-V": -1.3, "PBE0-D3(BJ)": -1.0, "r²SCAN-D4": -0.7, "ωB97M(2)": -1.7, "CCSD(T)": -1.6}, "400 °C": {"ωB97M-V": 0.9, "PBE0-D3(BJ)": 1.1, "r²SCAN-D4": 1.5, "ωB97M(2)": 0.6, "CCSD(T)": 0.7}}, "spread_across_methods_in_powers_of_ten": {"100 °C": 0.8, "200 °C": 0.8, "300 °C": 1.0, "400 °C": 0.9}, "°C_at_which_the_forward_rate_reaches_0.01_per_s": {"ωB97M-V": 275, "PBE0-D3(BJ)": 265, "r²SCAN-D4": 255, "ωB97M(2)": 290, "CCSD(T)": 285}, "°C_at_which_AlH2(N(CH3)2) → AlH3 + CH3NCH2_alone_would_split_1%_of_10_Pa_of_its_reactant_at_equilibrium": {"ωB97M-V": 350, "PBE0-D3(BJ)": 380, "r²SCAN-D4": 375, "ωB97M(2)": 350, "CCSD(T)": 340}}, "species": [{"species": "AlH2(N(CH3)2)", "spin_in_ωB97M-V": "singlet", "in_PBE0-D3(BJ)": {"ligands": [{"ligand": "N(CH3)2", "count": 1, "distances_Å": {"Al–N": [1.771]}, "summed_bond_order": 0.98, "intrinsic_charge_e": -0.35}, {"ligand": "H", "count": 2, "distances_Å": {"Al–H": [1.582]}, "summed_bond_order": 0.92, "intrinsic_charge_e": -0.23}], "centre's_charge_e": {"intrinsic": 0.81, "Bader": 2.27}, "dipole_moment_D": 0.97, "highest_filled_level_eV": -6.48, "orbital_gap_eV": 5.61, "zero_point_energy_kJ_per_mol": 251.5, "entropy_at_298_K_J_per_mol_K": 313, "atoms_Å": "Al 0.000 0.000 0.000; C -2.830 0.080 -0.233; H -3.492 -0.733 0.095; H -3.418 1.007 -0.209; H -2.552 -0.112 -1.271; N -1.656 0.177 0.601; C -1.986 0.432 1.983; H -2.613 -0.366 2.402; H -2.540 1.374 2.097; H -1.081 0.501 2.589; H 0.184 -0.279 -1.546; H 1.175 0.134 1.051"}}, {"species": "AlH(N(CH3)2)", "spin_in_ωB97M-V": "doublet", "in_PBE0-D3(BJ)": {"ligands": [{"ligand": "N(CH3)2", "count": 1, "distances_Å": {"Al–N": [1.78]}, "summed_bond_order": 1.0, "intrinsic_charge_e": -0.35}, {"ligand": "H", "count": 1, "distances_Å": {"Al–H": [1.605]}, "summed_bond_order": 0.92, "intrinsic_charge_e": -0.21}], "centre's_charge_e": {"intrinsic": 0.56, "Bader": 1.5}, "atoms_Å": "Al 0.000 0.000 0.000; C 2.842 0.294 0.060; H 3.532 -0.353 -0.499; H 3.352 1.254 0.217; H 2.676 -0.161 1.039; N 1.594 0.466 -0.642; C 1.776 1.067 -1.943; H 0.817 1.187 -2.451; H 2.422 0.451 -2.583; H 2.243 2.058 -1.866; H -1.235 0.301 -0.980"}}, {"species": "H", "spin_in_ωB97M-V": "doublet"}, {"species": "AlH2", "spin_in_ωB97M-V": "doublet", "in_PBE0-D3(BJ)": {"ligands": [{"ligand": "H", "count": 2, "distances_Å": {"Al–H": [1.601]}, "summed_bond_order": 0.94, "intrinsic_charge_e": -0.22}], "centre's_charge_e": {"intrinsic": 0.43, "Bader": 1.45}, "atoms_Å": "Al 0.000 0.000 0.000; H 0.896 1.289 0.314; H -1.083 0.102 -1.176"}}, {"species": "N(CH3)2", "spin_in_ωB97M-V": "doublet", "in_PBE0-D3(BJ)": {"bond_lengths_Å": {"C–H": [1.09, 1.1], "C–N": [1.43]}, "atoms_Å": "C 0.000 0.000 0.000; H 0.303 0.885 -0.580; H 0.842 -0.690 0.051; H -0.813 -0.475 -0.570; N -0.434 0.366 1.310; C -1.540 1.269 1.267; H -2.394 0.826 0.733; H -1.858 1.538 2.274; H -1.280 2.189 0.720"}}, {"species": "AlH2(CH3NCH2)", "spin_in_ωB97M-V": "doublet", "in_PBE0-D3(BJ)": {"ligands": [{"ligand": "CH3NCH2", "count": 1, "distances_Å": {"Al–N": [1.803]}, "summed_bond_order": 0.89, "intrinsic_charge_e": -0.34}, {"ligand": "H", "count": 2, "distances_Å": {"Al–H": [1.579]}, "summed_bond_order": 0.93, "intrinsic_charge_e": -0.22}], "centre's_charge_e": {"intrinsic": 0.78, "Bader": 2.23}, "atoms_Å": "Al 0.000 0.000 0.000; C -2.300 0.248 1.603; H -2.814 0.619 2.478; H -2.824 -0.337 0.862; N -0.980 0.530 1.418; C -0.371 1.325 2.471; H -0.433 0.810 3.435; H 0.680 1.509 2.247; H -0.876 2.291 2.570; H -0.742 -0.855 -1.101; H 1.513 0.453 0.006"}}, {"species": "AlH3", "spin_in_ωB97M-V": "singlet", "in_PBE0-D3(BJ)": {"ligands": [{"ligand": "H", "count": 3, "distances_Å": {"Al–H": [1.584]}, "summed_bond_order": 0.93, "intrinsic_charge_e": -0.23}], "centre's_charge_e": {"intrinsic": 0.7, "Bader": 2.22}, "atoms_Å": "Al 0.000 0.000 0.000; H -1.495 0.428 0.302; H 0.304 -1.413 -0.650; H 1.192 0.985 0.348"}}, {"species": "CH3NCH2", "spin_in_ωB97M-V": "singlet", "in_PBE0-D3(BJ)": {"bond_lengths_Å": {"C–H": [1.09, 1.1], "C–N": [1.26, 1.44]}, "atoms_Å": "C 0.000 0.000 0.000; H 0.490 0.944 -0.275; H -1.029 0.052 0.350; N 0.572 -1.117 -0.072; C 1.933 -1.149 -0.540; H 2.561 -1.608 0.227; H 1.991 -1.792 -1.421; H 2.336 -0.158 -0.790"}}], "relaxed_again_in_plane_waves": {"method": "From the same search, relaxed in rev-vdW-DF2 with the spin held, and with vibrations by finite differences. Its entropy is harmonic, at 1 bar, with softer modes raised to 50 cm⁻¹.", "species": [{"species": "AlH2(N(CH3)2)", "in_rev-vdW-DF2": {"spin": "singlet", "entropy_at_298_K_J_per_mol_K": 314, "wavenumbers_cm⁻¹_(imaginary_as_negative)": "204 220 240 274 298 354 529 548 621 751 988 1053 1081 1130 1158 1266 1398 1422 1427 1436 1453 1472 1885 1897 2871 2876 2899 2909 3003 3004"}}]}, "run_times": ["search over shapes, conformers and spins, with the learned potential OrbMol-v2, 7 runs (3 to 12 atoms): 14 to 51 s each on 4 vCPUs (AMD EPYC, Intel Xeon).", "rev-vdW-DF2 relaxations and vibrations in plane waves, in the DFT code (12 atoms): 605 s on 8 vCPUs (AMD EPYC).", "single points in four functionals in plane waves, in the DFT code, 10 runs (1 to 12 atoms): 65 to 151 s each on 8 vCPUs (AMD EPYC).", "PBE0-D3(BJ) relaxations and vibrations, in the DFT code, 8 runs (1 to 12 atoms): 3 to 97 s each on 4 vCPUs (AMD EPYC).", "single points in four functionals, with PBE0's charges and bond orders, in the DFT code, 9 runs (1 to 12 atoms): 4 to 73 s each on 4 vCPUs (AMD EPYC).", "survey of the ways to fall apart, with the learned potential OrbMol-v2 (12 atoms): 36 s on 4 vCPUs (Intel Xeon).", "CCSD(T) in a triple-zeta basis, and MP2 in a quadruple-zeta one, in the DFT code, 6 runs (8 to 12 atoms): 12 to 94 s each on 8 vCPUs (AMD EPYC).", "CCSD(T) in a triple-zeta basis, and MP2 in a quadruple-zeta one, in the DFT code, 3 runs (1 to 4 atoms): 2 to 6 s each on 4 vCPUs (AMD EPYC).", "search for a saddle point, with the learned potential OrbMol-v2, 4 runs (12 atoms): 113 to 166 s each on 4 vCPUs (AMD EPYC, Intel Xeon).", "PBE0-D3(BJ) saddle search and vibrations, in the DFT code (12 atoms): 216 s on 4 vCPUs (AMD EPYC)."]}